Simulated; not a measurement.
{"formula": "MgV2Co3Sb3", "space_group": "Cc", "property": "electric field gradients and quadrupole couplings", "method": {"name": "r²SCAN", "program": "dft", "known_error": "In our tests on 74 crystals, 83 quadrupole couplings of various elements lay typically 10% from the measured ones, and within 25% four times in five, though small ones can be far off."}, "notes": ["The gradients are for atoms at rest. Vzz is the tensor's principal value of largest size. A coupling is the size of eQVzz/h, for the isotope's tabulated quadrupole moment Q (Stone, IAEA, INDC(NDS)-0833, 2021). A site's number counts its element's sites in the structure's order.", "Spin–orbit coupling is left out, which can move the gradients at and beside Sb. In our tests it moved some heavy elements' by next to nothing, and Bi's in Bi₂Se₃ by over half."], "caution": "Some of these results are doubtful; see the notes after them.", "structure": {"cell": {"a": 7.123, "b": 12.322, "c": 7.137, "beta": 109.56}, "sites": [["Mg", "4a", 0, 0.0841, 0], ["V", "4a", 0.0009, 0.2497, 0.4914], ["V", "4a", 0.4909, 0.0842, 0.4917], ["Co", "4a", 0.1033, 0.416, 0.3605], ["Co", "4a", 0.1278, 0.2599, 0.8604], ["Co", "4a", 0.1396, 0.0962, 0.3879], ["Sb", "4a", 0.2414, 0.0825, 0.7526], ["Sb", "4a", 0.2505, 0.2542, 0.2382], ["Sb", "4a", 0.2506, 0.4207, 0.7409]], "relaxed_in": "r²SCAN", "starting_structure": "a calculated one from the Open Quantum Materials Database"}, "values": {"sites": {"Mg": {"Vzz_1e21_V_per_m2": -0.24, "asymmetry": 0.52, "isotope": "25Mg", "quadrupole_coupling_size_MHz": 1.13, "highest_NQR_line_MHz": 0.324}, "V1": {"Vzz_1e21_V_per_m2": -0.99, "asymmetry": 0.21, "isotope": "51V", "quadrupole_coupling_size_MHz": 1.25, "highest_NQR_line_MHz": 0.267}, "V2": {"Vzz_1e21_V_per_m2": -0.96, "asymmetry": 0.52, "isotope": "51V", "quadrupole_coupling_size_MHz": 1.21, "highest_NQR_line_MHz": 0.251}, "Co1": {"Vzz_1e21_V_per_m2": -3.36, "asymmetry": 0.05, "isotope": "59Co", "quadrupole_coupling_size_MHz": 34.1, "highest_NQR_line_MHz": 7.31}, "Co2": {"Vzz_1e21_V_per_m2": -3.53, "asymmetry": 0.18, "isotope": "59Co", "quadrupole_coupling_size_MHz": 35.9, "highest_NQR_line_MHz": 7.66}, "Co3": {"Vzz_1e21_V_per_m2": 5.07, "asymmetry": 0.8, "isotope": "59Co", "quadrupole_coupling_size_MHz": 51.5, "highest_NQR_line_MHz": 10.3}, "Sb1": {"Vzz_1e21_V_per_m2": -2.7, "asymmetry": 0.13, "Vzz_axis": "at 61° to its shortest bond (to Co)", "isotope": "121Sb", "quadrupole_coupling_size_MHz": 35.5, "highest_NQR_line_MHz": 10.6}, "Sb2": {"Vzz_1e21_V_per_m2": 2.78, "asymmetry": 0.72, "Vzz_axis": "at 69° to its shortest bond (to Co)", "isotope": "121Sb", "quadrupole_coupling_size_MHz": 36.5, "highest_NQR_line_MHz": 10.1}, "Sb3": {"Vzz_1e21_V_per_m2": 1.76, "asymmetry": 0.89, "Vzz_axis": "at 82° to its shortest bond (to Co)", "isotope": "121Sb", "quadrupole_coupling_size_MHz": 23.1, "highest_NQR_line_MHz": 6.23}}}, "ground_state": {"method": "r²SCAN", "program": "dft", "energy_above_hull_meV_per_atom": 0, "magnetic_order": "none"}, "notes_on_the_results": {"notes": ["By Löwdin's projections, Sb1's p orbital along the axis of Vzz holds 1.30 electrons, and the two across it 1.32 each on average; Sb2's p orbital along the axis of Vzz holds 1.35 electrons, and the two across it 1.29 each on average; Sb3's p orbital along the axis of Vzz holds 1.32 electrons, and the two across it 1.31 each on average. These counts move charge from anions to cations, so they compare only between sites with like neighbours, and to about 0.03 electron. In our tests an imbalance of under 0.2 electron followed the gradient poorly.", "Where the asymmetry is near 1, Vzz's sign and axis say little.", "The remaining notes are on the crystal's structure and ground state.", "Without spin–orbit coupling, a narrow gap in r²SCAN of a compound of Sb, Te, Hg or Tl can be too wide as well as too narrow."]}, "run_times": {"this_property": ["r²SCAN single point with electric field gradients (18 atoms, 135 k-points): 37 s on 16 vCPUs (AMD EPYC).", "r²SCAN single point (18 atoms, 135 k-points): 44 s on 16 vCPUs (AMD EPYC).", "Together these used 22 vCPU-minutes."]}}